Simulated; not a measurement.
{"formula": "ZnB4O7", "space_group": "Cmcm", "property": "Seebeck coefficient against doping and temperature", "of": {"carriers": "electrons"}, "method": {"name": "Boltzmann equation at a constant relaxation time, on HSE06's bands with spin–orbit coupling, as our own script fitted them to its levels and r²SCAN's", "program": "The DFT code and BoltzTraP2 26.3.1"}, "notes": ["BoltzTraP2 interpolated the bands from 146 k-points that symmetry leaves distinct, and misses further points near the edges by about 2 meV.", "Each mass is that of one parabolic band with as many electrons and the same conductivity or Seebeck coefficient.", "The values without an axis are for grains of all orientations side by side.", "While one sign of carrier conducts, the coefficient depends on how the relaxation time changes with energy, and not on its length. The second set of values has scattering in proportion to the density of states, which in doped crystals missed measurements by more, nearly always falling short, and sometimes had the wrong sign.", "Doping only moves the Fermi level in the static crystal's bands, which is crude at 10²¹ per cm³. Phonon drag and polarons are left out, and whether the crystal can be so doped or so heated isn't calculated.", "The remaining notes are on the crystal's structure and ground state.", "A real form can lie above another if it is made at high pressure or temperature. DFT can also misrank two forms, as r²SCAN puts rutile above anatase, and hcp Co above bcc.", "The gap in r²SCAN is typically 20 to 30% too narrow, by our tests."], "caution": "Some of these results are doubtful; see the notes after them.", "structure": {"cell": {"a": 10.813, "b": 6.482, "c": 5.163}, "sites": [["Zn", "4c", 0, 0.2335, 0.25], ["B", "8e", 0.2977, 0, 0], ["B", "8g", 0.1174, 0.8079, 0.25], ["O", "4c", 0, 0.9218, 0.25], ["O", "8g", 0.2202, 0.976, 0.25], ["O", "16h", 0.1279, 0.317, 0.5219]], "relaxed_in": "r²SCAN", "starting_structure": "a calculated one from the Materials Project"}, "values": {"net_doping_per_cm3": [1e+18, 1e+19, 1e+20, 1e+21], "seebeck_coefficient_microvolt_per_K": {"300 K": [-442, -248, -90, -25], "600 K": [-534, -337, -156, -55], "900 K": [-591, -394, -207, -85]}, "seebeck_coefficient_with_scattering_by_density_of_states_microvolt_per_K": {"300 K": [-390, -201, -57, 11], "600 K": [-479, -284, -107, 12], "900 K": [-530, -332, -145, -1]}, "seebeck_coefficient_by_axis_microvolt_per_K": {"a": {"300 K": [-440, -247, -88, -20], "600 K": [-530, -334, -152, -42], "900 K": [-585, -387, -199, -64]}, "b": {"300 K": [-440, -246, -87, -7], "600 K": [-528, -331, -148, -20], "900 K": [-577, -380, -189, -39]}, "c": {"300 K": [-444, -250, -92, -32], "600 K": [-538, -342, -162, -71], "900 K": [-602, -405, -219, -106]}}, "conductivity_over_relaxation_time_1e18_per_ohm_m_s": {"300 K": [0.042, 0.42, 4.0, 28], "600 K": [0.04, 0.4, 3.8, 27], "900 K": [0.037, 0.37, 3.5, 26]}, "conductivity_over_relaxation_time_by_axis_1e18_per_ohm_m_s": {"a": {"300 K": [0.039, 0.39, 3.6, 22], "600 K": [0.036, 0.36, 3.4, 21], "900 K": [0.033, 0.33, 3.1, 20]}, "b": {"300 K": [0.03, 0.3, 2.8, 14], "600 K": [0.028, 0.28, 2.6, 13], "900 K": [0.025, 0.25, 2.3, 12]}, "c": {"300 K": [0.058, 0.57, 5.6, 47], "600 K": [0.056, 0.56, 5.4, 46], "900 K": [0.053, 0.53, 5.2, 45]}}, "fermi_level_above_the_conduction_band_bottom_eV": {"300 K": [-0.07, 0.0, 0.11, 0.43], "600 K": [-0.19, -0.07, 0.09, 0.41], "900 K": [-0.34, -0.16, 0.05, 0.39]}, "conductivity_mass_in_electron_masses": {"300 K": [0.67, 0.67, 0.71, 1.0], "600 K": [0.71, 0.71, 0.74, 1.0], "900 K": [0.76, 0.76, 0.8, 1.1]}, "seebeck_mass_in_electron_masses": {"300 K": [0.67, 0.67, 0.68, 0.82], "600 K": [0.68, 0.68, 0.69, 0.92], "900 K": [0.71, 0.71, 0.73, 0.99]}, "highest_power_factor_over_relaxation_time_1e10_W_per_m_K2_s": {"300 K": 3.4, "600 K": 9.4, "900 K": 18}, "doping_at_that_power_factor_per_cm3": {"300 K": 4e+19, "600 K": 1e+20, "900 K": 1e+21}, "seebeck_coefficient_at_that_power_factor_microvolt_per_K": {"300 K": -137, "600 K": -136, "900 K": -85}, "with_a_coefficient_of_at_least_100_microvolt_per_K": {"highest_power_factor_over_relaxation_time_1e10_W_per_m_K2_s": {"900 K": 17}, "doping_at_that_power_factor_per_cm3": {"900 K": 6e+20}, "seebeck_coefficient_at_that_power_factor_microvolt_per_K": {"900 K": -101}}, "gap_of_these_bands_eV": 7.74}, "ground_state": {"method": "r²SCAN", "program": "dft", "energy_above_hull_meV_per_atom": 22, "magnetic_order": "none"}, "notes_on_the_results": {"notes": ["The bands are r²SCAN's, corrected by a fit to HSE06's own levels at 42 k-points. Near the edges the fit misses a point that is left out of it by about 3 meV, on average.", "The bands have a gap of 7.74 eV, against a gap of 6.36 eV in r²SCAN with spin–orbit coupling.", "Within 0.3 eV of their bottom, the conduction bands have minima at Γ (one valley).", "The highest power factor is sought among the dopings of 10¹⁷ to 10²¹ per cm³ that give the coefficient the carriers' own sign, and leave the Fermi level within 0.5 eV of the gap. At 900 K it is still rising at one of those limits. At 900 K its coefficient is under 100 μV/K in size, so the carriers' own conduction of heat would leave a poor thermoelectric.", "The remaining notes are on the crystal's structure and ground state.", "The crystal lies 22 meV per atom above another structure of this formula, one from the Materials Project in space group Pbca."], "on_the_method": {"known_error": "In our only tests with gaps over 1 eV in r²SCAN, on three oxides and TiCoSb, whose gaps reach 2.2 eV, it fell short of all 14 measured coefficients, typically by a third."}}, "run_times": {"this_property": ["r²SCAN+SOC single point with band energies, 4 runs (24 atoms, 75 k-points): from 10 s (bands at 12 k-points) to 34 s (bands at 104 k-points) on 16 vCPUs (AMD EPYC), summing to 90 s.", "Gaussian-process model of a hybrid's correction to the bands, 3 runs: 1 s each on 4 vCPUs (Intel Xeon), summing to 3 s.", "HSE06+SOC single point with band energies, 3 runs (24 atoms, 36 k-points, light settings): from 2.2 min (bands at 12 k-points) to 3.2 min (bands at 9 k-points) on 16 vCPUs (AMD EPYC), summing to 7.9 min.", "BoltzTraP2, band interpolation and Boltzmann transport (24 atoms, 10 bands, 146 irreducible k-points): 6 s on 4 vCPUs (Intel Xeon).", "BoltzTraP2, band interpolation and search for valleys (24 atoms, 10 bands, 146 irreducible k-points): 2 s on 4 vCPUs (Intel Xeon).", "Together these used 2.5 vCPU-hours."]}}